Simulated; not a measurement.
{"formula": "La2Al3Si4", "space_group": "Cmce", "property": "electric field gradients and quadrupole couplings", "method": {"name": "r²SCAN", "program": "dft", "known_error": "In our tests on 74 crystals, 83 quadrupole couplings of various elements lay typically 10% from the measured ones, and within 25% four times in five, though small ones can be far off."}, "notes": ["The gradients are for atoms at rest. Vzz is the tensor's principal value of largest size. A coupling is the size of eQVzz/h, for the isotope's tabulated quadrupole moment Q (Stone, IAEA, INDC(NDS)-0833, 2021). A site's number counts its element's sites in the structure's order."], "caution": "Some of these results are doubtful; see the notes after them.", "structure": {"cell": {"a": 6.027, "b": 15.046, "c": 7.869}, "sites": [["La", "8f", 0, 0.1127, 0.4152], ["Al", "4a", 0, 0, 0], ["Al", "8e", 0.25, 0.2831, 0.25], ["Si", "8e", 0.25, 0.4486, 0.25], ["Si", "8f", 0, 0.1882, 0.0496]], "relaxed_in": "r²SCAN", "starting_structure": "a calculated one from the Open Quantum Materials Database"}, "values": {"sites": {"La": {"Vzz_1e21_V_per_m2": 1.8, "asymmetry": 0.58, "isotope": "139La", "quadrupole_coupling_size_MHz": 8.97, "highest_NQR_line_MHz": 1.85}, "Al1": {"Vzz_1e21_V_per_m2": 2.19, "asymmetry": 0.24, "Vzz_axis": "at 90° to its shortest bond (to Si)", "isotope": "27Al", "quadrupole_coupling_size_MHz": 7.76, "highest_NQR_line_MHz": 2.3}, "Al2": {"Vzz_1e21_V_per_m2": -2.42, "asymmetry": 0.99, "isotope": "27Al", "quadrupole_coupling_size_MHz": 8.58, "highest_NQR_line_MHz": 2.27}, "Si1": {"Vzz_1e21_V_per_m2": 3.94, "asymmetry": 0.18}, "Si2": {"Vzz_1e21_V_per_m2": 3.33, "asymmetry": 0.5}}}, "ground_state": {"method": "r²SCAN", "program": "dft", "energy_above_hull_meV_per_atom": 78, "magnetic_order": "none"}, "notes_on_the_results": {"notes": ["By Löwdin's projections, Al1's p orbital along the axis of Vzz holds 0.62 electrons, and the two across it 0.69 each on average; Al2's p orbital along the axis of Vzz holds 0.74 electrons, and the two across it 0.64 each on average. These counts move charge from anions to cations, so they compare only between sites with like neighbours, and to about 0.03 electron. In our tests an imbalance of under 0.2 electron followed the gradient poorly.", "At La, Si1 and Si2, a coarser mesh of k-points may change the gradient by up to a quarter, or by 0.04 × 10²¹ V/m² where it is small.", "Where the asymmetry is near 1, Vzz's sign and axis say little."]}, "run_times": {"this_property": ["r²SCAN single point with electric field gradients, 2 runs (18 atoms): 11 s (300 k-points) and 18 s (600 k-points) on 16 vCPUs (AMD EPYC).", "r²SCAN single point (18 atoms, 300 k-points): 15 s on 16 vCPUs (AMD EPYC).", "Together these used 12 vCPU-minutes."]}}